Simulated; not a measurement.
{"film": "amorphous In–Mg oxide (In:Mg = 5:1)", "defect": "an oxygen vacancy", "series": "Oxygen vacancies in amorphous In–Mg oxide (In:Mg = 5:1), from site to site", "method": "Plane-wave PAW DFT in our DFT code, at the one k-point (¼, ¼, ¼) and at the film's own fixed lattice. r²SCAN found the structures, with the middle of a smooth cutoff at 330 eV in the searches and then at 540 eV. HSE06, DD-PBE0 and HISS are single points at those structures, at 510 eV. DD-PBE0 has 1/ε∞ = 0.254 of exact exchange, by the film's calculated ε∞, and HISS is a double range-separated hybrid. An even number of electrons was relaxed without spin, and then tested for a lower magnetic state in r²SCAN, but in the hybrids only at saddles with a narrow gap. \"HSE06, relaxed\" is no single point, but has each structure converged again in HSE06. At each charge DFT relaxed starting structures about the site, and for a full shell that stayed there a learned potential proposed more. The lowest form at the site was taken, which needn't be the lowest in the cell. Where hops were searched, it then settled, step by step, into any lower minimum that it reaches with its electrons kept, either over less than 0.2 eV or, if that minimum is no hop away, by a way no higher than its lowest hop. Values are for the settled form unless they say otherwise. A vacancy lies at that O site of the perfect film which is left over when all O are matched to those by the least movement, so it can move while trapped electrons stay on some of the same metals. An ionised one often settles at another site, and its main level then includes that move. Annealing, which wasn't done, would let an ionised one find lower sites and the glass close up further about it, and so raise its levels. Where no other start held two electrons, some moved metals or an O by 1 to 3 Å to make room for them, and how fast such a form arises is unknown. A formation energy has the Fermi level at the conduction edge, counts O from ½O₂ and H from ½H₂ at rest, and has Kumagai and Oba's correction for a charge's images. A level (q/q′) is the Fermi level at which those charges tie. Levels are counted from the same method's conduction edge in the perfect cell, with its atoms at rest, so a negative one is in the gap and a positive one in the band. That edge is at Γ, from a 2×2×2 mesh. Electrons that spread over more than a quarter of the atoms are the band's, and give no value. Atoms' shares and charges, lengths and harmonic wavenumbers are r²SCAN's. A free energy adds the ideal gas and three modes for each atom that comes or goes, and no other change in the film's vibrations or edges. To see whether the glass itself had relaxed, each full shell's form was undone, with any missing O put back in the best of up to 25 holes. A form one hop away wasn't, and may include such a gain. It's the end of one of the lowest few hops, and others may end lower. A metal counts as bonded to O and to H within 2.65 and 2.45 Å for In and 2.65 and 2.45 Å for Mg. A bond to O is broken or made if it passes that by 0.15 Å on both sides. Coordinates are in Å from the O, the vacant site, the H or the middle of two H.", "film's_making": "The film is modelled by 6 cubic and periodic cells of 145 atoms, with no surface and no hydrogen of their own. They're fully oxidised (In at +3, Mg at +2), so no cation dopes them, and they have no carriers. A learned potential cooled each from a melt, at 30 K/ps from 1,900 to 700 K, at no pressure. Its cations began mixed at random, and cells so small can't show whether they would separate. 2 more of this film's cells were dropped for beginning to crystallise. r²SCAN relaxed the cells to zero pressure, though a cube keeps a shear stress, mostly of 1 to 2 GPa, and aged them: it put a vacancy (neutral, and +2) or a proton at each O, or a hydride beside each metal atom, relaxed, undid that and relaxed again, and kept forms that were over 0.04 eV lower with no O–O or metal–metal bond. A wider search can still find lower ones. A sputtered or ALD film isn't made so, and its structure may differ.", "known_errors": "A random sample of defects was repeated, across some tens of amorphous oxides of In or Sn with various other cations. At the same structures, 34 r²SCAN levels differed in VASP by 0.03 eV, and 70 formation energies by 0.05 (root mean squares; 2 and 4% of the gap). From each method's conduction edge, 136 levels lay on average 0.53 eV higher in r²SCAN than in the RPA with G₀W₀'s edge, and 0.38 higher in HSE06 (20 and 14% of G₀W₀'s gap). DD-PBE0's and HISS's differed from the RPA's by 2 and 4% of it (root mean squares), though their gaps are 19 and 23% wider. None of those was a one-electron level, or that of a hydroxyl's own search. The following tests are of the same methods in amorphous In–Ga–Zn oxides, and not in this film. At 34 sites r²SCAN's search was repeated with twice the effort and another seed. Of their 60 forms, 49 kept their energy within 0.05 eV. Seven came out lower, by up to 0.4 eV (about 30% of r²SCAN's gap), and four higher, by up to 0.75. Forms in five compositions were relaxed again in cells eight times as large, in r²SCAN at the lower cutoff and with no new search. Some bare vacancies then gave their electrons to the band, and fell by 0.4 to 1.5 eV (30% of r²SCAN's gap or more), so the small cell can hold forms that a film wouldn't. They were all three neutral ones whose filled level lay within 0.3 eV of the conduction edge, three of 13 from there to 0.7, and seven of nine at +1 within 0.6, but none of 13 deeper forms. With electrons kept at the defect, 39 levels moved by 0.05 eV (root mean square; 4% of that gap), and 81 formation energies by 0.06, but 20 others, in which more than five atoms move over 0.5 Å, by 0.18 (15%). Where the ionised vacancy barely stays at its site, how far it settles depends on the search. ", "lab_check": "Nothing that this method gives for defects in this film has been checked against measurements. Against six measured amorphous oxides with Sn or Mg, HSE06's gaps were on average 31% too narrow, and HISS's and DD-PBE0's 12 and 15% off (root mean squares). What follows is of the same method in oxides of In, Ga and Zn alone. We found no measured thermodynamic level or formation energy of this defect in an amorphous film, so those and their trends with composition are unchecked. In crystalline ZnO, each method makes the vacancy deep, with no stable +1 charge, as is observed. Its filled level's depth there was 32% (1.0 eV) less than its absorption peak's energy in HSE06, which misses our bar of 0.8 eV, and 9 to 11% less in DD-PBE0 and HISS. With no bar set, 53 neutral vacancies' filled levels in amorphous InGaZnO₄ were compared with the mean optical depths of states in two sorts of transistor, which were put down to vacancies only by comparison with DFT. On average HSE06's were 17 and 31% too shallow, DD-PBE0's 36 and 13% too deep, and HISS's within 15%. HSE06's gap of amorphous InGaZnO₄ is 21% under measured ones, and DD-PBE0's and HISS's are 8 to 9% over.", "cell": {"atoms": "In50 Mg10 O85", "side_Å": 12.35, "film's_density_g/cm³": 6.47}, "site": "cell 6, site 125 (In4), an O that was chosen at random, apart from its cell's others", "that_O_in_the_perfect_film": {"its_metals_(and_how_many_O_each_has)": "In at 2.14 Å (5 O), In at 2.19 Å (6 O), In at 2.26 Å (6 O), In at 2.26 Å (6 O)", "Bader_charge_e": -1.3, "electron's_potential_energy_over_the_mean_at_O_eV": -0.14, "atoms_within_3.5_Å_xyz": "O 0.00 0.00 0.00; In 1.79 -0.62 -1.01; In 0.80 -0.18 2.04; In -0.94 1.99 0.54; In -1.91 -1.21 0.16; O 2.05 -1.67 1.04; O -1.14 -1.43 2.21; O -2.66 0.66 0.97; O -1.60 2.11 -1.46; O -0.27 1.61 2.62; O -1.98 -1.25 -2.01; O 0.85 -0.48 -2.94; In -1.16 0.53 -2.92; O 2.48 1.18 1.70; O 2.52 1.25 -1.63"}, "cell's_gap_eV": {"r²SCAN": 1.17, "HSE06": 2.11, "DD-PBE0": 2.83, "HISS": 3.01, "HSE06, relaxed": 2.18}, "calculated_static_permittivity_in_the_correction": 14.6, "charges": [{"charge": "+2", "starting_structures": "23, of which 23 went to another place or bonding", "has_settled_at_another_O_site": {"its_metals_(and_how_many_O_each_has)": "Mg at 1.98 Å (5 O), In at 2.13 Å (6 O), In at 2.14 Å (5 O), Mg at 2.19 Å (6 O)", "Bader_charge_e": -1.45, "electron's_potential_energy_over_the_mean_at_O_eV": 0.63}, "from_the_chosen_site_Å": 7.27, "film's_change": {"furthest_move": "O by 3.24 Å", "move_over_0.5_Å": "5 O and 2 In", "bonds_broken": "7 In–O and 1 Mg–O", "bonds_made": "11 In–O"}, "atoms_within_3.5_Å_xyz": "O 0.52 -0.69 -1.45; Mg 0.27 1.30 -1.45; In -1.46 -1.27 -1.04; O -0.18 2.43 0.08; O -1.86 0.90 -1.41; Mg -2.07 1.48 0.45; O -2.45 -0.59 0.85; In 1.75 -1.28 1.85; O 0.35 -2.66 1.17; O 2.23 0.79 1.75; In 0.74 2.33 1.97; O -1.37 1.62 2.39; O 2.24 1.94 -1.43; O 0.04 -0.85 3.20; O 3.13 -1.12 0.02; In 2.24 -1.83 -1.79", "formation_energy_eV": {"r²SCAN": 1.4, "HSE06": 1.37, "DD-PBE0": 2.02, "HISS": 2.35, "HSE06, relaxed": 1.46}, "of_which_the_images'_correction_in_r²SCAN_eV": 0.26}, {"charge": "+1", "starting_structures": "3, of which 3 gave electrons to the conduction band", "no_form": "r²SCAN found none here, and the hybrids weren't tried."}, {"charge": "0", "starting_structures": "37, of which 9 gave electrons to the conduction band", "trapped_electrons": {"of_the_highest_filled_level": "In with 4 O has 22% (and gains 0.67 e), In with 5 O has 7% (and gains 0.25 e)", "closest_of_those_metals": "In–In at 3.08 Å, against 3.23 in the perfect film"}, "film's_change": {"furthest_move": "O by 0.27 Å"}, "atoms_within_3.5_Å_xyz": "In 1.67 -0.54 -0.96; In 0.87 -0.18 1.98; In -1.03 2.09 0.59; In -2.10 -1.31 0.15; O -1.09 -1.37 2.05; O -1.47 2.01 -1.43; O -2.66 0.64 0.91; O 2.12 -1.77 1.19; O -0.31 1.56 2.56; O -2.00 -1.26 -1.99; O 0.81 -0.47 -2.96; In -1.18 0.51 -2.98; O 2.48 1.29 -1.65; O 2.49 1.22 1.70", "trapped_electrons'_Kohn–Sham_level_eV": {"r²SCAN": -0.1, "HSE06": -0.45, "DD-PBE0": -1.08, "HISS": -0.77, "HSE06, relaxed": -0.7}, "formation_energy_eV": {"r²SCAN": 3.93, "HSE06": 3.63, "DD-PBE0": 3.67, "HISS": 4.12, "HSE06, relaxed": 3.61}}], "level_(+2/0)_from_the_conduction_edge_eV": {"r²SCAN": 1.26, "HSE06": 1.13, "DD-PBE0": 0.83, "HISS": 0.88, "HSE06, relaxed": 1.08}, "stable_charge_at_the_conduction_edge,_before_any_hop": {"r²SCAN": "+2", "HSE06": "+2", "DD-PBE0": "+2", "HISS": "+2", "HSE06, relaxed": "+2"}, "those_methods_agree_on_it": true, "repeats": [{"method": "r²SCAN in VASP 6.6.1, with its usual PAW potentials (In_d, Mg_pv, O and H), at 600 eV and at the same k-point and structures. Where a filled level lies within 0.5 eV of the conduction edge, the lower of a singlet and a triplet is taken. A charged cell's PBEsol start warns of BRMIX, as it begins from neutral atoms. The gases, the alignment, the gap and the edge are VASP's own, the last two from a run at Γ alone.", "cell's_gap_eV": 1.15, "formation_energy_by_charge_eV": {"+2": 1.51, "0": 4.0}, "level_(+2/0)_from_the_conduction_edge_eV": 1.25}, {"method": "Exact exchange with RPA correlation in our DFT code, on r²SCAN's orbitals, with a screening cutoff of 200 eV and at the same k-point and structures. The program warns of so coarse a mesh, but in one InGaZnO₄ cell a 2×2×2 one moved a level and two barriers by under 0.01 eV (about 1% of a barrier). The gap and the edge are G₀W₀'s, on r²SCAN, with a 2×2×2 mesh and a screening cutoff of 100 eV, and the images' correction is r²SCAN's.", "cell's_gap_eV": 2.42, "level_(+2/0)_from_the_conduction_edge_eV": 0.85}], "notes": ["At charge +2, the film doesn't go back once the defect is undone, but in r²SCAN stays 0.18 eV over where it began.", "At charge 0, in r²SCAN, the highest filled level lies over the conduction edge or within 0.3 eV of it, so in a larger cell the band may take its electrons.", "At charge 0, r²SCAN's search found a way under 0.2 eV high on which it gives electrons to the conduction band."], "note_on_the_runs": "A run of rough relaxations has up to four, with the time of all and the steps of the longest.", "run_times": ["rough r²SCAN relaxations of a search, in our DFT code, 29 runs (144 to 145 atoms): 62 to 954 s each on 4 vCPUs (AMD EPYC, Intel Xeon).", "relaxations with a learned potential, and not DFT (144 atoms): 3 s on one shared H100.", "r²SCAN relaxation and single point, in our DFT code, 4 runs (144 to 145 atoms): 123 to 519 s each on 8 vCPUs (AMD EPYC, Intel Xeon).", "single points in HSE06, DD-PBE0, HISS, with the search for lower states, in our DFT code, 2 runs (144 atoms): 572 to 659 s each on 16 vCPUs (AMD EPYC).", "HSE06 relaxation and single point, in our DFT code, 2 runs (144 atoms): 360 to 687 s each on 16 vCPUs (AMD EPYC, Intel Xeon).", "the molecule O₂ in each method, in our DFT code (2 atoms): 59 s on one H200.", "r²SCAN force constants by finite differences, in our DFT code (145 atoms): 230 s on 8 vCPUs (Intel Xeon).", "single point with r²SCAN, then GW, in our DFT code (145 atoms): 31 s on one H100.", "single point with r²SCAN, then the RPA, in our DFT code, 2 runs (144 atoms): 70 to 86 s each on one H100.", "single points in HSE06, DD-PBE0, HISS, with the search for lower states, in our DFT code (145 atoms): 65 s on one H100.", "HSE06 relaxation and single point, in our DFT code (145 atoms): 34 s on one H100.", "single points in r²SCAN, HSE06, DD-PBE0, HISS, with the search for lower states, in our DFT code (145 atoms): 100 s on one H100.", "single points in HSE06, with the search for lower states, in our DFT code (145 atoms): 41 s on one H100."]}